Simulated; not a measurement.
{"material": "amorphous Hf₅₃Zr₄₇ oxide", "family": "amorphous high-κ oxides", "design": {"base": "Hf", "second": "Zr", "second_percent": 47, "third": null, "third_percent": 0, "fourth": null, "fourth_percent": 0, "nitrogen": 0}, "nominal_atomic_percent": {"Hf": 17.67, "O": 66.67, "Zr": 15.67}, "method": "One cell of this glass, which learned potentials quenched from the melt and DFT then relaxed. One cell's values scatter about the glass's. Springs kept the hot anions from pairing. So fast a quench leaves more disorder than a real glass has, and the composition may really crystallise or unmix. VASP then calculated the cells in r²SCAN+rVV10 at one k-point, without spin. A cell counts as relaxed if no force is over 0.15 eV/Å. A learned potential proposes how the ions follow a strain or a field, and directions in which it slides are pinned. That can leave one cell's modulus a fifth too high. The moduli are Voigt's averages, an upper bound. Neighbours are counted within 1.32 times the cation's usual distance to its three nearest anions, and their means are over the cations. The mean bond length averages each kind of bond's median. The formation energy is from the elements' crystals and molecules, whose runs had their own cutoff and k-meshes, with no correction. The electrons' responses are plain r²SCAN's. The spectrum is of independent electrons on a finer mesh, with the empty bands raised by HSE06's shift. Tauc's line is fitted where α is 30,000 to 200,000 per cm, and no gap is given where it ends well below the cells' lowest transitions. The index is at 633 nm, from ε∞ in a finite field, with that spectrum's dispersion.", "check_against_measurements": {"summary": "Against measurements on dense films and bulk glasses of oxides and oxynitrides, this method's mean error, and its root-mean-square error in a change, were: density 1% low and 5% (45 cases); Young's modulus 18% low and 21% (29 cases); index 1% high and 3% (34 cases); dielectric constant κ 3% low and 37% (76 cases); Tauc gap 13% low and 23% (31 cases, and 1 with no value). Over amorphous materials of all sorts, they were 1% high and 2% for 50 bond lengths, and 1% high and 13% for 53 coordination numbers. No formation energy or thermal conductivity was compared.", "properties": {"density": {"bar": "met", "least_change_taken_as_resolved": "12%"}, "Young's modulus": {"bar": "missed, with an error in a change of 21% (23% among films), against a bar of 11% and 64% for predicting no change", "least_change_taken_as_resolved": "26%"}, "refractive index": {"bar": "missed, with an error in a change of 4.1% among films, against a bar of 3.5% and 19% for predicting no change", "least_change_taken_as_resolved": "7%"}, "dielectric constant κ": {"bar": "missed, with an error in a change of 37% (45% among films), against a bar of 15% and 90% for predicting no change", "least_change_taken_as_resolved": "57%"}, "Tauc gap": {"bar": "missed, with an error in a change of 23%, against a bar of 9% and 39% for predicting no change", "least_change_taken_as_resolved": "26%"}, "mean bond length": {"bar": "missed, with an error in a change of 2.7% among films, against a bar of 2% and 22% for predicting no change", "least_change_taken_as_resolved": "4%"}, "mean coordination number": {"bar": "missed, with an error in a change of 13% (15% among films), against a bar of 10% and 69% for predicting no change", "least_change_taken_as_resolved": "17%"}}}, "known_limit": "In the comparison with measurements, five of nine films with much La or Zr had a calculated κ of 1.6 to 1.8 times the measured one, though two of LaLuO₃ had a third too little. So a rise in κ that comes from adding either may not be real.", "atoms_in_the_cell": {"Hf": 18, "O": 68, "Zr": 16}, "density_g_per_cm3": 7.613, "youngs_modulus_gpa": 132.422, "mean_coordination": 6.382, "mean_bond_length_angstrom": 2.113, "formation_energy_ev_per_atom": -3.704, "static_dielectric_constant": 21.377, "refractive_index": 2.144, "tauc_gap_ev": 5.222, "bulk_modulus_gpa": 132.426, "shear_modulus_gpa": 49.658, "electronic_dielectric_constant": 4.454, "hse06_gap_between_levels_at_gamma_ev": 5.272, "failures": [], "structure_from_the_learned_potential": {"cubic_cell_side_angstrom": 10.807, "positions_angstrom": {"Hf": [[1.483, 0.715, 9.523], [1.547, 3.16, 2.633], [2.895, 8.029, 5.225], [10.548, 10.348, 5.286], [9.682, 6.148, 3.228], [3.831, 10.58, 0.57], [3.94, 3.264, 0.142], [7.219, 5.895, 1.055], [9.38, 8.419, 0.296], [9.419, 0.702, 8.698], [6.431, 1.872, 2.259], [9.298, 3.538, 0.503], [4.637, 7.437, 1.643], [5.626, 9.833, 5.345], [1.178, 5.271, 5.139], [4.915, 1.339, 7.638], [4.05, 9.101, 8.51], [7.301, 4.568, 6.047]], "O": [[3.084, 4.649, 9.746], [2.798, 1.575, 0.179], [2.355, 8.574, 7.218], [9.274, 0.684, 6.593], [6.702, 0.178, 3.773], [8.348, 1.974, 1.63], [8.5, 3.277, 5.136], [4.405, 10.224, 6.971], [7.318, 8.664, 5.183], [5.396, 4.99, 5.277], [0.283, 7.9, 10.195], [5.721, 4.965, 8.271], [1.577, 6.275, 8.724], [6.017, 8.475, 2.989], [3.86, 1.45, 5.589], [5.49, 3.362, 1.362], [3.456, 2.139, 3.035], [9.053, 2.625, 9.518], [2.658, 7.337, 1.046], [8.735, 9.701, 9.548], [10.253, 8.834, 6.526], [8.088, 9.981, 1.185], [4.345, 7.114, 8.562], [6.129, 2.603, 4.12], [9.925, 6.746, 7.835], [2.757, 6.111, 6.122], [0.12, 6.797, 1.662], [5.11, 2.642, 9.371], [7.295, 1.026, 9.013], [3.843, 7.177, 3.558], [0.062, 2.694, 1.343], [0.333, 4.61, 3.352], [8.36, 7.427, 1.952], [1.347, 7.024, 4.095], [10.072, 5.866, 5.352], [3.867, 9.769, 4.405], [8.463, 4.364, 7.745], [10.591, 9.482, 1.772], [1.221, 0.881, 5.614], [5.637, 0.605, 0.981], [5.044, 8.98, 0.365], [0.339, 10.255, 8.43], [4.87, 0.057, 9.374], [7.296, 6.577, 6.961], [6.206, 8.818, 8.734], [0.447, 2.032, 8.317], [8.723, 4.813, 1.999], [5.517, 6.399, 0.055], [10.542, 0.636, 10.632], [2.193, 3.526, 4.696], [2.713, 9.973, 2.088], [6.461, 2.814, 6.883], [8.005, 7.097, 10.272], [10.616, 4.842, 10.314], [7.806, 6.047, 4.466], [7.519, 4.4, 10.513], [6.495, 0.453, 6.443], [4.877, 7.921, 5.851], [1.372, 9.475, 4.322], [3.675, 3.504, 6.917], [9.554, 8.188, 4.049], [2.892, 1.317, 8.162], [0.9, 1.147, 3.02], [0.851, 4.225, 6.919], [9.213, 0.173, 3.884], [5.832, 5.956, 2.504], [2.431, 4.328, 1.282], [2.6, 9.786, 9.871]], "Zr": [[8.88, 7.407, 5.993], [6.745, 10.211, 10.166], [1.334, 8.317, 2.44], [5.859, 6.843, 4.408], [7.931, 9.217, 3.138], [7.779, 1.456, 5.269], [1.854, 2.382, 6.806], [1.533, 5.981, 10.763], [2.64, 0.455, 4.019], [10.32, 4.859, 8.29], [10.108, 0.719, 1.81], [4.333, 3.245, 4.81], [7.055, 3.217, 8.917], [6.421, 6.794, 8.889], [3.618, 5.348, 7.918], [0.608, 8.208, 8.212]]}}, "structure_relaxed_by_dft": {"cubic_cell_side_angstrom": 10.791, "positions_angstrom": {"Hf": [[1.48, 0.717, 9.498], [1.54, 3.141, 2.629], [2.877, 8.013, 5.223], [10.531, 10.323, 5.263], [9.672, 6.136, 3.232], [3.82, 10.574, 0.558], [3.949, 3.264, 0.145], [7.2, 5.876, 1.068], [9.361, 8.396, 0.292], [9.403, 0.701, 8.675], [6.415, 1.886, 2.258], [9.276, 3.53, 0.488], [4.626, 7.446, 1.662], [5.618, 9.824, 5.324], [1.17, 5.25, 5.129], [4.909, 1.331, 7.626], [4.047, 9.079, 8.484], [7.327, 4.554, 6.011]], "O": [[3.081, 4.64, 9.741], [2.789, 1.581, 0.175], [2.355, 8.55, 7.207], [9.264, 0.664, 6.573], [6.676, 0.201, 3.76], [8.314, 1.973, 1.603], [8.538, 3.256, 5.125], [4.403, 10.213, 6.957], [7.328, 8.686, 5.193], [5.393, 4.985, 5.29], [0.285, 7.883, 10.185], [5.703, 4.949, 8.272], [1.544, 6.227, 8.697], [5.994, 8.484, 3.03], [3.872, 1.436, 5.57], [5.508, 3.405, 1.362], [3.471, 2.135, 3.014], [9.051, 2.64, 9.472], [2.654, 7.312, 1.051], [8.722, 9.683, 9.538], [10.261, 8.818, 6.511], [8.07, 9.969, 1.187], [4.336, 7.089, 8.543], [6.145, 2.634, 4.122], [9.874, 6.759, 7.848], [2.751, 6.089, 6.106], [0.109, 6.786, 1.658], [5.1, 2.633, 9.361], [7.282, 1.032, 8.996], [3.825, 7.156, 3.57], [0.046, 2.693, 1.358], [0.333, 4.601, 3.345], [8.337, 7.421, 1.959], [1.325, 7.001, 4.087], [10.055, 5.86, 5.365], [3.848, 9.739, 4.412], [8.444, 4.391, 7.724], [10.572, 9.468, 1.753], [1.223, 0.865, 5.595], [5.61, 0.635, 0.977], [5.047, 8.98, 0.38], [0.328, 10.233, 8.427], [4.86, 0.055, 9.361], [7.251, 6.57, 6.917], [6.198, 8.797, 8.725], [0.439, 2.009, 8.288], [8.723, 4.813, 1.984], [5.505, 6.415, 0.07], [10.515, 0.662, 10.609], [2.191, 3.503, 4.689], [2.729, 9.94, 2.086], [6.468, 2.814, 6.86], [7.999, 7.067, 10.262], [10.602, 4.831, 10.308], [7.803, 6.042, 4.451], [7.502, 4.397, 10.491], [6.488, 0.448, 6.443], [4.861, 7.924, 5.856], [1.373, 9.445, 4.314], [3.685, 3.477, 6.909], [9.554, 8.185, 4.048], [2.884, 1.304, 8.136], [0.913, 1.125, 3.001], [0.85, 4.208, 6.908], [9.201, 0.173, 3.862], [5.816, 5.969, 2.52], [2.433, 4.321, 1.293], [2.602, 9.772, 9.845]], "Zr": [[8.862, 7.41, 5.994], [6.73, 10.2, 10.153], [1.322, 8.297, 2.432], [5.842, 6.824, 4.432], [7.918, 9.202, 3.134], [7.774, 1.447, 5.26], [1.85, 2.367, 6.778], [1.539, 5.948, 10.758], [2.643, 0.447, 4.005], [10.317, 4.873, 8.283], [10.078, 0.721, 1.802], [4.34, 3.245, 4.811], [7.044, 3.223, 8.888], [6.412, 6.773, 8.876], [3.603, 5.332, 7.899], [0.604, 8.196, 8.204]]}}, "run_times": ["melt and quench on the learned potential PET-MAD-S 1.6 (with VASP's single points, to correct its pressure), 4 runs (102 atoms): 6,492 to 8,487 s each on 4 vCPUs (AMD EPYC, Intel Xeon).", "r²SCAN+rVV10 relaxation in VASP, 6 runs (102 atoms): 265 to 737 s each on 16 vCPUs (AMD EPYC, Intel Xeon).", "r²SCAN response to a field in VASP, 4 runs (102 atoms): 1,062 to 2,627 s each on 16 vCPUs (AMD EPYC, Intel Xeon).", "r²SCAN+rVV10 force constants in VASP, 4 runs (102 atoms): 461 to 598 s each on 16 vCPUs (Intel Xeon).", "r²SCAN+rVV10 elastic constants in VASP, 6 runs (102 atoms): 840 to 8,031 s each on 16 vCPUs (AMD EPYC, Intel Xeon).", "HSE06 levels in VASP, 4 runs (102 atoms): 199 to 221 s each on 16 vCPUs (AMD EPYC).", "r²SCAN optical spectrum in VASP, 4 runs (102 atoms): 927 to 1,144 s each on 16 vCPUs (AMD EPYC).", "melt and quench on the learned potential PET-MAD-S 1.6, 2 runs (102 atoms): 3,666 to 9,513 s each on 4 vCPUs (AMD EPYC, Intel Xeon)."]}